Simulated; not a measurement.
{"formula": "Sr2Ni2Rh", "space_group": "Immm", "property": "electric field gradients and quadrupole couplings", "method": {"name": "r²SCAN", "program": "our DFT code", "known_error": "In our tests on 74 crystals, 83 quadrupole couplings of various elements lay typically 10% from the measured ones, and within 25% four times in five, though small ones can be far off."}, "notes": ["The gradients are for atoms at rest. Vzz is the tensor's principal value of largest size. A coupling is the size of eQVzz/h, for the isotope's tabulated quadrupole moment Q (Stone, IAEA, INDC(NDS)-0833, 2021).", "The gradient at Ni is less sure than the known error says. In our repeats of gradients over 0.3 × 10²¹ V/m² that passed our other checks, our DFT code's and VASP's sizes differed by over a quarter at 17 of 48 sites of Ni and 12 of 44 of Ir, against 4% of all others."], "caution": "Some of these results are doubtful; see the notes after them.", "values": {"sites": {"Sr": {"Vzz_1e21_V_per_m2": -6.53, "asymmetry": 0.28, "isotope": "87Sr", "quadrupole_coupling_size_MHz": 48.2, "highest_NQR_line_MHz": 7.98}, "Ni": {"Vzz_1e21_V_per_m2": 2.82, "asymmetry": 0.76, "Vzz_axis": "along a", "isotope": "61Ni", "quadrupole_coupling_size_MHz": 11.1, "highest_NQR_line_MHz": 6.03}, "Rh": {"Vzz_1e21_V_per_m2": 3.49, "asymmetry": 0.5}}}, "structure": {"cell": {"a": 4.377, "b": 5.033, "c": 9.387}, "sites": [["Sr", "4i", 0, 0, 0.3073], ["Ni", "4g", 0, 0.2412, 0], ["Rh", "2b", 0, 0.5, 0.5]], "relaxed_in": "r²SCAN", "starting_structure": "a calculated one from the Alexandria database"}, "ground_state": {"method": "r²SCAN", "program": "our DFT code", "energy_above_hull_meV_per_atom": 61, "magnetic_order": "none"}, "notes_on_the_results": {"notes": ["By Löwdin's projections, Ni's d orbitals hold 8.89 electrons, and dxy + dx²−y² − (dxz + dyz)/2 − dz² is +0.12, with z along the axis of Vzz. These counts move charge from anions to cations, so they compare only between sites with like neighbours, and to about 0.03 electron. A positive imbalance makes Vzz more positive, but uneven p orbitals, which aren't counted, often outweigh it.", "At Sr and Rh, a coarser mesh of k-points may change the gradient by up to a quarter, or by 0.04 × 10²¹ V/m² where it is small."]}, "run_times": {"this_property": ["Our DFT code, r²SCAN single point with electric field gradients (5 atoms, 4,000 k-points): 17 s on 16 vCPUs (AMD EPYC).", "Our DFT code, r²SCAN single point with electric field gradients (5 atoms, 2,000 k-points): 35 s on 4 vCPUs (AMD EPYC).", "Our DFT code, r²SCAN single point (5 atoms, 864 k-points): 27 s on 4 vCPUs (AMD EPYC).", "Together these used 8.7 vCPU-minutes."]}}